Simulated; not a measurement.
{"formula": "CeMn2Si2", "space_group": "I4/mmm", "property": "magnetic moments under pressure", "method": {"name": "r²SCAN, from cells of slightly less and more volume with the shape and atoms relaxed, at 0 K", "program": "dft", "known_error": "In our tests of r²SCAN on three strongly magnetic metals, the net moment's fall with pressure was within 12% of the measured one in two of them, but three times too small in YFe₂, and in 29 crystals whose d ln m/d ln V was 1 or more, another meta-GGA found no magnetic order in half, and typically differed by a factor of two in the rest."}, "notes": ["r²SCAN can give V, Cr or Mn moments that are too large, or that the real metal lacks, and may then make it far too soft. In one test, on ten metals in which a third or more of the atoms were of those elements and had at least 1 μB, three bulk moduli were 24 to 43% below the measured ones, and the rest within 18%.", "The remaining notes are on the crystal's structure and ground state.", "r²SCAN leaves the 4f electron of trivalent Ce at the Fermi level, which can make an insulator a metal. A partly filled 4f shell has several states in r²SCAN, and a calculation can end in one that is up to 0.1 eV per atom above the lowest.", "r²SCAN can give a metal moments that are too large, or that the real one lacks, and can choose the wrong order.", "r²SCAN's large moments on Mn made several metals' volumes over 5% too large in our tests."], "caution": "Some of these results are doubtful; see the notes after them.", "values": {"log_moment_slope_with_log_volume": 0.89, "hydrostatic_bulk_modulus_GPa": 79.8}, "structure": {"cell": {"a": 4.134, "c": 10.425}, "sites": [["Ce", "2a", 0, 0, 0], ["Mn", "4d", 0, 0.5, 0.25], ["Si", "4e", 0, 0, 0.3827]], "relaxed_in": "r²SCAN", "starting_structure": "a calculated one from the Materials Project"}, "ground_state": {"method": "r²SCAN", "program": "dft", "energy_above_hull_meV_per_atom": 0, "magnetic_order": "ferrimagnetic", "kind_of_order_is_decided_in_this_method": false}, "notes_on_the_results": {"notes": ["With 2% less and more volume (steps of 0.02 in ln V), and the shape and atoms relaxed, in the same magnetic order, the pressure changes by +1.66 and −1.54 GPa, which is a bulk modulus of 79.8 GPa. Each 1% of volume changes a by 0.34% and c by 0.33%.", "The integral of the spin density's size, which is 1.78 μB per atom, changes by −1.83% when squeezed and by +1.73% when stretched, so d ln m/d ln V is 0.89. The net moment changes by −0.012 and +0.015 μB per formula unit.", "Its elastic constants didn't settle whether the structure is mechanically stable, and these results are for it with its symmetry kept.", "The remaining notes are on the crystal's structure and ground state.", "The magnetic order is undecided, since the lowest states are too close to rank with confidence."]}, "run_times": {"this_property": ["r²SCAN relaxation in a fixed cell, 5 runs (5 atoms, 972 k-points, spin-polarised): from 42 s (1 step) to 54 s (3 steps) on 16 vCPUs (AMD EPYC), summing to 3.9 min."]}}